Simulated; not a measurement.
{"formula": "Rb2GeS3", "space_group": "C2/m", "property": "point defect", "of": {"defect": "Sb on Ge's site"}, "method": {"name": "DD-RSH-CAM supercell at one k-point, with the atoms held where r²SCAN+rVV10 left them after a search in PBEsol, and corrected for its size", "program": "VASP 6.6.1, with our DFT code for the band gap and the permittivities, and pydefect 0.10.1 for the correction", "known_error": "Seventeen donors' levels were 0.19 eV from measured ones on average, but the six deeper than 0.1 eV were 0.4 off and the worst 1.7."}, "notes": ["Charges from +1 to −1 were calculated, in a supercell of 48 atoms whose images lie 11.8 Å apart. There, at one mean-value k-point, away from Γ, VASP relaxed twelve defect structures with PBEsol, and then, with r²SCAN+rVV10, the best at each charge that the defect held. A relaxation stops, often at its first step in the second functional, once it is predicted to gain under 4 meV more in the first or 8 meV in the second, and that gain is counted. One that runs out of steps may have up to 50 meV left. The size correction (after Kumagai and Oba) uses a static permittivity of 6.2 to 7.6 by axis.", "Only the nearest neighbours are listed, so longer bonds may be left out.", "The remaining notes are on the crystal's structure and ground state.", "The gap in r²SCAN+rVV10 is typically 20 to 30% too narrow, by our tests."], "caution": "Some of these results are doubtful; see the notes after them.", "values": {"host_band_gap_eV": 4.78, "stable_charges": [1, -1], "further_charges_may_be_stable": true, "transition_levels": [{"charges": "+1/-1", "above_valence_band_eV": 2.77, "below_conduction_band_eV": 2.01}]}, "structure": {"cell": {"a": 13.328, "b": 6.864, "c": 9.581, "beta": 124.89}, "sites": [["Rb", "4i", 0.082, 0, 0.3626], ["Rb", "4i", 0.3059, 0, 0.1844], ["Ge", "4i", 0.3804, 0, 0.8144], ["S", "4g", 0, 0.2552, 0], ["S", "4i", 0.2035, 0, 0.7739], ["S", "4i", 0.3873, 0, 0.5949]], "relaxed_in": "r²SCAN+rVV10", "starting_structure": "a measured one from the Crystallography Open Database"}, "ground_state": {"method": "r²SCAN+rVV10", "program": "our DFT code", "energy_above_hull_meV_per_atom": 0, "magnetic_order": "none"}, "notes_on_the_results": {"notes": ["VASP then ran DD-RSH-CAM on three of the defect's structures and on the perfect cell, with the atoms held. Those are the states that were stable in r²SCAN or might become so, and the hybrid hasn't tested any other charge. The valence-band top is the perfect cell's highest level, moved by r²SCAN's step from its k-point to the true top, and the gap of 4.8 eV is DD-RSH-CAM's by our DFT code. DD-RSH-CAM's share of exact exchange falls from 100% at short range to 29% at long range, which is the inverse of the crystal's electronic permittivity, and is half way between at 0.4 Å.", "As the Fermi level rises through the gap, the defect's charge goes from +1 to −1. (+1/−1) lies 2.77 eV above the valence-band top and 2.01 eV below the conduction-band bottom. It takes more than one electron at once, but there the charge 0 lies 0.06 eV higher, so near that a negative U isn't shown.", "Counting from the valence-band top, the study from r²SCAN+rVV10's energies, in HSE06's gap of 3.4 eV, has (+1/0) at 1.64 eV; (0/−1) at 1.90 eV. That puts (+1/0) 1.75 eV and (0/−1) 1.50 eV below HSE06's conduction-band bottom.", "At a charge of +1, it has 4 S at 2.29 to 2.39 Å, where Ge had 4 S at 2.16 to 2.30 Å. At a charge of −1, it has 3 S at 2.40 to 2.52 Å, where Ge had 4 S at 2.16 to 2.30 Å (of which 1 S is now 3.15 Å away), and lies 0.6 Å off the site, and one S atom has moved 1.0 Å away from the defect's site.", "At a charge of −1, DD-RSH-CAM leaves a force of 1.0 eV/Å, net of any in the perfect cell, on an atom, so that state might gain up to some tenths of an eV by relaxing.", "The remaining notes are on the crystal's structure and ground state.", "Learned potentials relaxed some other structures of this formula and put them higher, and DFT didn't calculate them, so one may still be lower."]}, "run_times": {"this_property": ["Our DFT code, r²SCAN DFPT permittivity and Born charges with their ground state (12 atoms, 45 k-points, further k-points of its own for the field's response): 94 s on 4 vCPUs (Intel Xeon Platinum 8488C).", "Our DFT code, RPA@r²SCAN dielectric matrix at one q-point with its ground state (12 atoms, 3 k-points, 1,500 empty bands, 150 eV screening cutoff): 66 s on 16 vCPUs (Intel Xeon).", "Our DFT code, DD-RSH-CAM single point (12 atoms, 30 k-points): 1.8 min on 16 vCPUs (Intel Xeon).", "Our DFT code, DD-RSH-CAM's screened stand-in single point with band energies (12 atoms, 30 k-points, bands at 2 k-points): 2.8 min on 16 vCPUs (Intel Xeon).", "Our DFT code, r²SCAN single point, 2 runs (12 atoms): 7 s (30 k-points) and 13 s (108 k-points) on 4 vCPUs (AMD EPYC).", "Our DFT code, r²SCAN single point with band energies (12 atoms, 30 k-points, bands at 69 k-points): 7 s on 16 vCPUs (AMD EPYC).", "Our DFT code, r²SCAN single point with band energies (12 atoms, 30 k-points, bands at 11 k-points): 9 s on 4 vCPUs (AMD EPYC).", "Our DFT code, HSE06 single point with band energies (12 atoms, 30 k-points, bands at 2 k-points): 1.7 min on 16 vCPUs (Intel Xeon).", "Our DFT code, r²SCAN single point with band energies (12 atoms, 60 k-points, bands at 4 k-points): 12 s on 4 vCPUs (Intel Xeon).", "Our DFT code, r²SCAN DFPT Γ-point phonons, permittivity and Born charges with their ground state (12 atoms, 45 k-points, further k-points of its own for the field's response): 37 s on 16 vCPUs (Intel Xeon).", "pydefect, finite-size charge corrections, 13 runs: 2 to 3 s each on 4 vCPUs (AMD EPYC), summing to 29 s.", "Its runs, timed or not, include those on the perfect crystal, and the semilocal search for the defect's structures."]}}